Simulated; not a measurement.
{"formula": "Sc2Ti2Sb2N", "space_group": "I4/mmm", "property": "relaxed structure and formation energy", "method": {"name": "r²SCAN", "program": "dft", "known_error": "On compounds other than oxides and halides in our tests, it missed measured formation enthalpies by 0.06 eV per atom and volumes by 1.6% on average. Its competing phases and elements may have used any of our builds. Put on one zero, their energies agreed within 0.13 meV per atom in nine of ten, but about one magnetic run in fifty ended in another state."}, "notes": ["A learned potential took the relaxation's first steps, and DFT finished it. No distortion of lower symmetry was looked for, except any that an order of spins or orbitals brings, so the crystal may be unstable against one.", "The values with spin–orbit coupling rest on a further run, with no atom moved and the spins started along c. All the others leave it out.", "The hull is built from a list of measured and predicted phases of these elements, in the same method. Most of those were relaxed by a learned potential and then loosely by DFT, which in a few left the potential's cell as it was.", "In our tests the cohesive energies of 22 transition metals missed by 0.4 eV per atom on average, and a compound carries its elements' errors in proportion.", "The states at the Fermi level are averaged over about 0.1 eV.", "Our list of phases has no other structure of this formula, so none was compared.", "r²SCAN can give a metal moments that are too large, or that the real one lacks, and can choose the wrong order."], "values": {"formation_energy_eV_per_atom": -1.182, "energy_above_hull_meV_per_atom": 83, "cohesive_energy_eV_per_atom": 5.08, "band_gap_eV": 0.0, "states_at_fermi_level_per_eV_per_atom": 0.48, "unenhanced_sommerfeld_coefficient_mJ_per_K2_per_mol_of_atoms": 1.14, "density_g_per_cm3": 5.73, "volume_Å3_per_atom": 18.34, "magnetic_order": "antiferromagnetic", "kind_of_order_is_decided_in_this_method": true, "net_moment_μB_per_formula_unit": 0.0, "formation_energy_with_spin_orbit_eV_per_atom": -1.182, "band_gap_with_spin_orbit_eV": 0.0, "states_at_fermi_level_with_spin_orbit_per_eV_per_atom": 0.48, "dimensions_of_bonding": 3, "is_polar": false, "nearest_neighbours_Å": {"Ti–N": 2.09, "Sc–N": 2.31, "Ti–Sb": 2.96}, "neighbours": {"Sc": "1 N at 2.31 Å, 5 Sb at 2.96 Å and 4 Ti at 3.11 Å", "Ti": "2 N at 2.09 Å (180° apart), 4 Ti at 2.95 Å, 4 Sb at 2.96 Å and 4 Sc at 3.11 Å", "Sb": "4 Ti at 2.96 Å and 5 Sc at 2.96 Å", "N": "4 Ti at 2.09 Å and 2 Sc at 2.31 Å [NTi₄Sc₂ octahedron]"}, "lowest_mixture_of_other_formulas": [{"formula": "ScSb", "space_group": "Fm-3m", "share_of_atoms": 0.571, "formation_energy_eV_per_atom": -1.121, "structure_is_from": "the Materials Project"}, {"formula": "Ti2N", "space_group": "P4_2/mnm", "share_of_atoms": 0.429, "formation_energy_eV_per_atom": -1.458, "structure_is_from": "the Materials Project"}], "energy_above_that_mixture_meV_per_atom": 83}, "structure": {"cell": {"a": 4.175, "c": 14.727}, "sites": [["Sc", "4e", 0, 0, 0.1569], ["Ti", "4c", 0, 0.5, 0], ["Sb", "4e", 0, 0, 0.3578], ["N", "2a", 0, 0, 0]], "relaxed_in": "r²SCAN", "before_relaxation": {"source": "a calculated one from the Alexandria database", "space_group": "I4/mmm", "cell": {"a": 4.174, "c": 14.792}, "sites": [["Sc", "4e", 0, 0, 0.1568], ["Ti", "4c", 0, 0.5, 0], ["Sb", "4e", 0, 0, 0.3579], ["N", "2a", 0, 0, 0]]}}, "notes_on_the_results": {"notes": ["The formation energy is relative to hcp Sc (ferromagnetic in r²SCAN, unlike the real metal; the moments lower that metal by about 40 meV per Sc atom), ω-Ti (lower in r²SCAN than its usual form), rhombohedral Sb and N₂ molecules.", "In its magnetic order, a distortion strains the crystal by up to 0.8% and shifts atoms by up to 0.02 Å, which is averaged out in the structure that is given. Before that averaging, half of Ti has 2 N at 2.07 Å and half has 2 N at 2.10 Å."]}, "run_times": {"relaxation_and_ground_state": ["The learned potential PET-MAD, first guess at the structure, which DFT may not use (7 atoms): 16 s on 4 vCPUs (AMD EPYC).", "r²SCAN single point, 13 runs: from 6 s (7 atoms, 400 k-points, light settings) to 29 s (14 atoms, 196 k-points, spin-polarised, light settings) on 4 vCPUs, summing to 3.7 min.", "r²SCAN single point, 7 runs (spin-polarised): from 13 s (14 atoms, 200 k-points, light settings) to 46 s (14 atoms, 400 k-points) on 16 vCPUs (AMD EPYC), summing to 3.6 min.", "r²SCAN relaxation (7 atoms, 400 k-points, 6 steps): 19 s on 4 vCPUs (AMD EPYC).", "r²SCAN relaxation, 2 runs (14 atoms, 160 k-points, spin-polarised): 30 s (6 steps) and 59 s (5 steps) on 16 vCPUs (AMD EPYC).", "r²SCAN single point with band energies (14 atoms, 400 k-points, bands at 282 k-points, spin-polarised): 1.7 min on 16 vCPUs (AMD EPYC).", "r²SCAN single point with density of states (14 atoms, 80 k-points, 640-point k-mesh for the density of states, spin-polarised): 50 s on 16 vCPUs (AMD EPYC).", "r²SCAN+SOC single point with density of states (14 atoms, 80 k-points, 640-point k-mesh for the density of states): 1.7 min on 16 vCPUs (AMD EPYC).", "Together these used 2.8 vCPU-hours."]}}